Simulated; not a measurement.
{"formula": "KEuSiS4", "space_group": "P2_1", "property": "relaxed structure and ground state", "method": {"name": "r²SCAN", "program": "dft", "in_general": "The crystal is relaxed with density functional theory in a plane-wave PAW code, using r²SCAN, a meta-GGA functional, with spin. DFT starts from a learned potential's guess (PET-MAD or PET-OMat) where that lies near the starting structure, and from the starting structure too where the guess goes far. A few collinear magnetic orders are tried wherever a moment survives, and the relaxation keeps the starting symmetry unless such an order lowers it. All this is at 0 K, for perfectly ordered crystals, without zero-point energy, spin–orbit coupling, a Hubbard U or long-range dispersion forces.", "caveats": ["r²SCAN puts Eu's filled 4f levels too high, which narrows the gap of a compound of divalent Eu or closes it, and its volume can be 5% too small. It also binds trivalent Eu too weakly, by about 0.6 eV for each Eu atom beyond its usual error, in our test against measurement.", "The ground state's runs didn't search the filling of the open d or f shell, so a state of lower energy, perhaps with a gap, may have been missed."]}, "notes": ["r²SCAN puts Eu's filled 4f levels too high, which narrows the gap of a compound of divalent Eu or closes it, and its volume can be 5% too small. It also binds trivalent Eu too weakly, by about 0.6 eV for each Eu atom beyond its usual error, in our test against measurement."], "caution": "Some of these results are doubtful; see the notes after them.", "values": {"volume_Å3_per_atom": 25.85, "density_g_per_cm3": 3.19, "formation_energy_eV_per_atom": -1.484, "cohesive_energy_eV_per_atom": 4.27, "band_gap_eV": 0.06, "least_direct_gap_eV": 0.08, "magnetic_order": "ferromagnetic", "net_spin_moment_μB_per_formula_unit": 6.0, "largest_atomic_spin_moment_μB": 6.35}, "structure": {"cell": {"a": 6.569, "b": 6.721, "c": 8.583, "beta": 107.27}, "sites": [["K", "2a", 0.2308, 0, 0.4341], ["Eu", "2a", 0.2665, 0.0304, 0.9449], ["Si", "2a", 0.2822, 0.482, 0.1807], ["S", "2a", 0.0856, 0.4328, 0.9378], ["S", "2a", 0.0894, 0.4787, 0.3373], ["S", "2a", 0.4833, 0.7539, 0.772], ["S", "2a", 0.4654, 0.7469, 0.2064]], "relaxed_in": "r²SCAN", "starting_structure": "a measured one from the Crystallography Open Database", "before_relaxation": {"space_group": "P2_1", "cell": {"a": 6.426, "b": 6.582, "c": 8.566, "beta": 107.83}, "sites": [["K", "2a", 0.2251, 0, 0.434], ["Eu", "2a", 0.2701, 0.02, 0.9493], ["Si", "2a", 0.2835, 0.4871, 0.18], ["S", "2a", 0.0858, 0.441, 0.9343], ["S", "2a", 0.0884, 0.4863, 0.3355], ["S", "2a", 0.4795, 0.751, 0.7733], ["S", "2a", 0.4811, 0.7504, 0.2095]]}}, "measured": ["Measured at 170 K: a = 6.426 Å, b = 6.582 Å, c = 8.566 Å and β = 107.83° (Evenson and Dorhout, Inorganic Chemistry, 2001; COD 4319634). The relaxed volume is 4.9% larger. In the measured cell, the relaxed fractional coordinates put every atom within 0.10 Å of its measured place."], "notes_on_the_results": {"notes": ["Relaxed KEuSiS₄: space group P2_1, 14 atoms in the primitive cell, 25.85 Å³ per atom, 3.19 g/cm³", "Neighbours: K has 8 S at 3.28 to 3.66 Å [1 more S at 4.31 Å]. Eu has 7 S at 2.84 to 2.99 Å. Si has 4 S (1 at 2.10, 2 at 2.12 and 1 at 2.13 Å) [SiS₄ tetrahedron, angles 103 to 114°]. S1 has 1 Si at 2.13 Å, 2 Eu at 2.86 and 2.95 Å and 1 K at 3.28 Å. S2 has 1 Si at 2.10 Å, 1 Eu at 2.84 Å and 3 K (1 at 3.28, 1 at 3.38 and 1 at 3.66 Å). S3 and S4 have 1 Si at 2.12 Å, 2 Eu at 2.87 to 2.99 Å and 2 K at 3.30 to 3.55 Å. The shortest Eu–Si distance is 3.46 Å and K–Si 3.86 Å.", "Formation energy: −1.484 eV per atom, from bcc K (space group Im-3m), distorted bcc Eu (space group Cmme, antiferromagnetic in r²SCAN), Si (space group Fd-3m) and orthorhombic S₈ (space group Fddd).", "A moment of about 6 μB marks Eu as trivalent, or nearly so. The real trivalent ion has no moment in its ground state, since its orbital moment, which is left out here, cancels its spin. r²SCAN also puts its one empty majority-spin 4f level at or just above the Fermi level, which closes any real gap or makes it far too narrow.", "Magnetism: undecided, since the lowest states are too close to rank with confidence. One has opposed spins and no net moment, and the results here are for another, which is ferromagnetic, with a net moment of 6.00 μB per formula unit (μ₀M = 0.386 T). The moments within atomic spheres, whose radii are about 0.4 of each atom's shortest bond and so grow with it, are Eu 6.35, S1 −0.08, S2 −0.06, S3 −0.06, S4 −0.07 μB.", "This is the lowest state found from ten collinear starts. On the structure relaxed from parallel spins, rougher runs with fewer k-points give the states these energies in meV per Eu, by the share of Eu–Eu pairs that are opposed: parallel, 0; none at 4.46 Å, none at 5.14 Å, none at 6.57 Å and all at 8.12 Å, 0.0; half at 4.46 Å, half at 5.14 Å, none at 6.57 Å and half at 8.12 Å, +2.8; half at 4.46 Å, half at 5.14 Å, all at 6.57 Å and half at 8.12 Å, +5.4; all at 4.46 Å, none at 5.14 Å, all at 6.57 Å and none at 8.12 Å, +7.0. With the full k-points, and relaxed only where that promised a gain, the best other state lies within 0.1 meV per Eu of it. The list leaves out further states, from +5.7 up.", "Band gap (r²SCAN): 0.06 eV, indirect, from Γ to a point near k = (0, 0.29, 0.5). Both edges belong to the majority spin. The least direct gap within one spin is 0.08 eV, at the zone-boundary point k = (0, 0, 0.5). Here k is in the reciprocal axes of the conventional cell."], "on_the_method": {"caveats": ["A moment of about 6 μB marks Eu as trivalent, or nearly so. The real trivalent ion has no moment in its ground state, since its orbital moment, which is left out here, cancels its spin. r²SCAN also puts its one empty majority-spin 4f level at or just above the Fermi level, which closes any real gap or makes it far too narrow."]}}, "run_times": {"this_calculation": ["r²SCAN single point (14 atoms, 24 k-points, spin-polarised): 32 s on 4 vCPUs (Intel Xeon).", "r²SCAN single point, 16 runs (spin-polarised): from 11 s (14 atoms, 96 k-points, light settings) to 70 s (14 atoms, 240 k-points) on 16 vCPUs, summing to 7.4 min.", "r²SCAN relaxation (14 atoms, 120 k-points, spin-polarised, 6 steps): 73 s on 16 vCPUs (Intel Xeon).", "r²SCAN single point with band energies, 2 runs (14 atoms, 240 k-points, spin-polarised): 54 s (bands at 29 k-points) and 86 s (bands at 193 k-points) on 16 vCPUs (AMD EPYC).", "Together these used 2.9 vCPU-hours."]}}